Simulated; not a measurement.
{"formula": "Li4Ag4Al", "space_group": "I4/mmm", "property": "optical response and colour of a metal", "method": {"name": "r²SCAN", "program": "dft", "known_error": "In our tests on 21 metals, its reflectance near 633 nm missed the measured one by 4 percentage points in the median, but by 19 to 28 in copper, TiN and AuAl₂, and in an earlier test by 38 in VN."}, "notes": ["The spectrum is that of independent particles, without local fields or spin–orbit coupling. The free electrons' damping isn't calculated, but taken as 0.1 eV. The transitions between bands are smeared by 0.1 eV, and their lifetimes, which would smooth peaks and dips, are left out.", "A reflectance is a flat surface's at normal incidence, and the colour is that of its mirror reflection in daylight. They and ε are means over polarisations. The film is free-standing and has that mean ε, and the sunlight is AM1.5G. The sphere is far smaller than the wavelength, and a value for a range is a mean over photon energy. The dip is the lowest clear local minimum from 390 to 750 nm, and its place is only rough.", "r²SCAN puts the filled d bands of Ag too high, so any transitions from them begin too low, in a true metal by some tenths of an eV.", "The lowest plasmon is taken as the first energy at which ε₁ rises through zero with an ε₂ under 2, or under 5 if that zero is sharp. The strongest peak of energy loss can lie far higher. Over 8 eV ε₁ often grazes zero, so the plasmon can be many eV wide, and another zero could have counted. Its energy hasn't been tested against measurement."], "values": {"unscreened_plasma_energy_of_free_electrons_eV": 6.12, "least_unscreened_plasma_energy_over_polarisations_eV": 5.98, "polarisation_of_plasmon_and_onset": "none, as they are those of the mean ε", "lowest_plasmon_eV": 8.66, "interband_onset_eV": null, "reflectance_percent": {"450 nm": 65, "550 nm": 79, "633 nm": 82, "650 nm": 82}, "permittivity_at_633_nm": {"ε1": -18, "ε2": 8.9}, "dip_in_reflectance": {"wavelength_nm": 420, "reflectance_percent": 58}, "interband_ε2": {"0.5 eV": 114, "0.75 eV": 49, "1 eV": 34, "1.25 eV": 23, "1.5 eV": 18, "2 eV": 7.8, "3 eV": 6.2, "5 eV": 3.5}, "plasmonic_quality_−ε1/ε2_at_633_nm": 2.0, "colour_CIELAB": {"L*": 91, "a*": -2, "b*": 10, "C*": 10}, "sunlight_absorbed_by_an_opaque_piece_percent": 20, "daylight_through_a_10_nm_film_percent": 39, "width_of_hyperbolic_range_eV": 0.0, "absorption_of_a_small_sphere_in_water_um2_per_um3": {"400 to 700 nm": 26, "700 to 1350 nm": 2.7}, "mean_interband_ε2_from_800_to_2500_nm": 41}, "structure": {"cell": {"a": 8.251, "c": 4.198}, "sites": [["Li", "8h", 0.3332, 0.3332, 0], ["Ag", "8i", 0.3263, 0, 0], ["Al", "2a", 0, 0, 0]], "relaxed_in": "r²SCAN", "starting_structure": "a calculated one from the Alexandria database"}, "ground_state": {"method": "r²SCAN", "program": "dft", "energy_above_hull_meV_per_atom": 28, "magnetic_order": "none"}, "notes_on_the_results": {"notes": ["The free electrons' plasma energy is 6.12 eV (6.0 across c and 6.4 along c). With the transitions between bands, the lowest plasmon lies at 8.66 eV, where the mean ε₁ rises through zero and ε₂, with the free electrons' part, is 1.2.", "Up to 8 eV, the mean ε₂ of the transitions between bands has local peaks of 126 at 0.4 eV, 6.3 at 3.0 eV and 3.6 at 4.8 eV. It is already over 1 at 0.3 eV, the lowest energy that is looked at, so no onset is given. A clear window, in which it stays under 1 just above the plasmon, is looked for only where the plasmon lies under 5 eV.", "At 633 nm, depending on the polarisation, it reflects 83% across c and 80% along c, a contrast of 3 points.", "Between 0.5 and 5 eV, a small sphere of it in water absorbs with its most prominent peak at 3.64 eV, where its cross-section for each volume is 133 μm² per μm³ and ε is −4.1 + 2.8i for the polarisation that absorbs most. The sphere's plasmon needs ε₁ near −3.5 and a small ε₂."]}, "run_times": {"this_property": ["r²SCAN single point with independent-particle optics (9 atoms, 648 k-points, 92 bands, k·p interpolation between the k-points): 37 s on 4 vCPUs (AMD EPYC)."]}}